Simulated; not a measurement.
{"formula": "Sr4PdZn", "space_group": "C2/c", "property": "plasma frequency and Fermi velocity", "method": {"name": "r²SCAN", "program": "The DFT code and BoltzTraP2 26.3.1", "known_error": "In our tests on 28 metals, its plasma frequencies missed the measured ones by 13% in the median and were mostly too high, most of all in the magnets Fe and FeSn, at 1.7 and 2.6 times the measured."}, "notes": ["BoltzTraP2 interpolated the bands from 1021 irreducible k-points. The sums over the Fermi surface are at 300 K, without spin–orbit coupling. The plasma frequency is Drude's, unscreened. All electrons are taken to have one mean free path λ, which isn't calculated. Correlations that make electrons heavier are left out.", "These are the figures of the magnetic order that is given, and can change much with that order.", "The remaining notes are on the crystal's structure and ground state.", "r²SCAN can give a metal moments that are too large, or that the real one lacks, and can choose the wrong order."], "caution": "The crystal's structure or ground state is in some doubt; see the notes after the results.", "values": {"plasma_frequency_eV": 2.36, "rms_fermi_velocity_1e5_m_per_s": 3.3, "resistivity_times_mean_free_path_1e-16_ohm_m2": 32.7, "lowest_plasma_frequency_eV": 1.72, "highest_plasma_frequency_eV": 2.84, "resistivity_times_mean_free_path_along_best_axis_1e-16_ohm_m2": 24.7, "resistivity_times_mean_free_path_along_worst_axis_1e-16_ohm_m2": 53.9, "spin_polarisation_of_current_percent": -17}, "structure": {"cell": {"a": 10.223, "b": 14.755, "c": 7.37, "beta": 126.97}, "sites": [["Sr", "8f", 0.1414, 0.1813, 0.1077], ["Sr", "8f", 0.1888, 0.4406, 0.2418], ["Pd", "4e", 0, 0.6325, 0.25], ["Zn", "4e", 0, 0.0041, 0.25]], "relaxed_in": "r²SCAN", "starting_structure": "a calculated one from the Alexandria database"}, "ground_state": {"method": "r²SCAN", "program": "dft", "energy_above_hull_meV_per_atom": 67, "magnetic_order": "ferromagnetic", "kind_of_order_is_decided_in_this_method": false}, "notes_on_the_results": {"notes": ["The plasma frequency is 2.84 eV along c, 2.39 normal to the bc plane and 1.72 along b, with a root mean square of 2.36.", "The resistivity times λ is 24.7 × 10⁻¹⁶ Ω m² at 9° from c, 30.6 at 9° from the normal to the bc plane and 53.9 along b, with a harmonic mean of 32.7.", "The mean plasma frequency is 1.52 eV for the majority spin and 1.80 eV for the minority spin, which add in squares. In these sums the two spins have 0.40 and 0.33 states per eV and atom, with root-mean-square velocities of 2.87 and 3.76 × 10⁵ m/s. With one relaxation time, the current's spin polarisation is 17%, in favour of the minority spin.", "The remaining notes are on the crystal's structure and ground state.", "The magnetic order is undecided, since the runs disagree on how the lowest states rank."]}, "run_times": {"this_property": ["r²SCAN single point with band energies, 8 runs (12 atoms, 252 k-points, spin-polarised): from 85 s (bands at 54 k-points) to 1.9 min (bands at 320 k-points) on 16 vCPUs (AMD EPYC), summing to 13 min.", "BoltzTraP2, band interpolation and Boltzmann transport, 4 runs (12 atoms, 15 bands): from 3 s (54 irreducible k-points) to 7 s (1,021 irreducible k-points) on 4 vCPUs (Intel Xeon), summing to 17 s.", "Together these used 3.5 vCPU-hours."]}}